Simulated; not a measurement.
{"series": "Ions by the loss of iPr-amd from Zn(iPr-amd)X, in the gas", "what_changes": "the ligand X", "about": "These values are gathered from the members' own records, and the series may have further members that aren't given here. A pair of members is compared in the methods that have both. The methods disagree on it if two put it in opposite orders, each by more than any stated margin, and it's otherwise too close to tell if one is within that margin. Signs are counted likewise. A percentage is null where the mean size is within the margin. Agreement between methods doesn't show that they're right.", "quantities": [{"quantity": "the threshold at 0 K of dissociative attachment, with the electron on what is lost, in eV", "methods_and_checks": ["A threshold is the least energy that an electron has to bring for the parts at rest, with no barrier or resonance calculated, and a negative one means that the step gives out energy. Single points in PySCF, in a triple-zeta basis with diffuse functions (quadruple zeta for CCSD(T)), on ωB97X-D3(BJ) structures, with a shared spin–orbit shift and, unless the value is vertical, zero-point energy. A member may never have been made. Each ion has the lowest form that any start reached. Other isomers weren't searched for, and may lie lower. Thresholds of attachment aren't checked against measurements."], "members": [{"member": "e⁻ + ZnCl(iPr-amd) → ZnCl + iPr-amd⁻ (X = Cl)", "ωB97M-V": 1.9, "PBE0-D3(BJ)": 1.9, "r²SCAN-D4": 1.83, "B2GP-PLYP-D3(BJ)": 1.96}, {"member": "e⁻ + Zn(OH)(iPr-amd) → Zn(OH) + iPr-amd⁻ (X = OH, hydroxo)", "ωB97M-V": 1.84, "PBE0-D3(BJ)": 1.83, "r²SCAN-D4": 1.74, "B2GP-PLYP-D3(BJ)": 1.88}], "agreement": {"margin": 0.05, "all methods": {"on_each_member's_sign": {"agree": 2, "disagree": 0}, "on_each_pair's_order": {"agree": 1, "disagree": 0}}, "PBE0-D3(BJ) against ωB97M-V": {"on_each_member's_sign": {"agree": 2, "disagree": 0}, "on_each_pair's_order": {"agree": 1, "disagree": 0}, "mean_difference": -0.005, "mean_absolute_difference_as_percent_of_the_mean_size": 0.3, "mean_absolute_difference_in_changes_between_members_as_percent_of_their_mean_size": 16.7}, "r²SCAN-D4 against ωB97M-V": {"on_each_member's_sign": {"agree": 2, "disagree": 0}, "on_each_pair's_order": {"agree": 1, "disagree": 0}, "mean_difference": -0.085, "mean_absolute_difference_as_percent_of_the_mean_size": 4.5, "mean_absolute_difference_in_changes_between_members_as_percent_of_their_mean_size": 50.0}, "B2GP-PLYP-D3(BJ) against ωB97M-V": {"on_each_member's_sign": {"agree": 2, "disagree": 0}, "on_each_pair's_order": {"agree": 1, "disagree": 0}, "mean_difference": 0.05, "mean_absolute_difference_as_percent_of_the_mean_size": 2.7, "mean_absolute_difference_in_changes_between_members_as_percent_of_their_mean_size": 33.3}}}, {"quantity": "the threshold at 0 K of dissociative ionisation, in eV", "methods_and_checks": ["A threshold is the least energy that an electron has to bring for the parts at rest, with no barrier or resonance calculated, and a negative one means that the step gives out energy. Single points in PySCF, in a triple-zeta basis with diffuse functions (quadruple zeta for CCSD(T)), on ωB97X-D3(BJ) structures, with a shared spin–orbit shift and, unless the value is vertical, zero-point energy. A member may never have been made. Each ion has the lowest form that any start reached. Other isomers weren't searched for, and may lie lower. The check that follows covers only the members that are marked as within it. On 16 measured thresholds of dissociative ionisation (of halomethanes, three hydrides and three carbonyls), ωB97M-V is off by a mean of 0.25 eV (2.1%), which passes the limit of 3% that was set beforehand, as do its trends."], "members": [{"member": "e⁻ + ZnCl(iPr-amd) → ZnCl⁺ + iPr-amd + 2 e⁻ (X = Cl)", "ωB97M-V": 12.68, "PBE0-D3(BJ)": 12.65, "r²SCAN-D4": 12.75, "B2GP-PLYP-D3(BJ)": 12.87}, {"member": "e⁻ + Zn(OH)(iPr-amd) → Zn(OH)⁺ + iPr-amd + 2 e⁻ (X = OH, hydroxo)", "ωB97M-V": 12.37, "PBE0-D3(BJ)": 12.33, "r²SCAN-D4": 12.39, "B2GP-PLYP-D3(BJ)": 12.52}], "agreement": {"margin": 0.05, "all methods": {"on_each_member's_sign": {"agree": 2, "disagree": 0}, "on_each_pair's_order": {"agree": 1, "disagree": 0}}, "PBE0-D3(BJ) against ωB97M-V": {"on_each_member's_sign": {"agree": 2, "disagree": 0}, "on_each_pair's_order": {"agree": 1, "disagree": 0}, "mean_difference": -0.035, "mean_absolute_difference_as_percent_of_the_mean_size": 0.3, "mean_absolute_difference_in_changes_between_members_as_percent_of_their_mean_size": 3.2}, "r²SCAN-D4 against ωB97M-V": {"on_each_member's_sign": {"agree": 2, "disagree": 0}, "on_each_pair's_order": {"agree": 1, "disagree": 0}, "mean_difference": 0.045, "mean_absolute_difference_as_percent_of_the_mean_size": 0.4, "mean_absolute_difference_in_changes_between_members_as_percent_of_their_mean_size": 16.1}, "B2GP-PLYP-D3(BJ) against ωB97M-V": {"on_each_member's_sign": {"agree": 2, "disagree": 0}, "on_each_pair's_order": {"agree": 1, "disagree": 0}, "mean_difference": 0.17, "mean_absolute_difference_as_percent_of_the_mean_size": 1.4, "mean_absolute_difference_in_changes_between_members_as_percent_of_their_mean_size": 12.9}}}, {"quantity": "the threshold at 0 K of dissociative attachment, with the electron on what remains, in eV", "methods_and_checks": ["A threshold is the least energy that an electron has to bring for the parts at rest, with no barrier or resonance calculated, and a negative one means that the step gives out energy. Single points in PySCF, in a triple-zeta basis with diffuse functions (quadruple zeta for CCSD(T)), on ωB97X-D3(BJ) structures, with a shared spin–orbit shift and, unless the value is vertical, zero-point energy. A member may never have been made. Each ion has the lowest form that any start reached. Other isomers weren't searched for, and may lie lower. Thresholds of attachment aren't checked against measurements."], "members": [{"member": "e⁻ + ZnCl(iPr-amd) → ZnCl⁻ + iPr-amd (X = Cl)", "ωB97M-V": 1.64, "PBE0-D3(BJ)": 1.62, "r²SCAN-D4": 1.57, "B2GP-PLYP-D3(BJ)": 1.85}, {"member": "e⁻ + Zn(OH)(iPr-amd) → Zn(OH)⁻ + iPr-amd (X = OH, hydroxo)", "ωB97M-V": 2.17, "PBE0-D3(BJ)": 2.13, "r²SCAN-D4": 2.07, "B2GP-PLYP-D3(BJ)": 2.36}], "agreement": {"margin": 0.05, "all methods": {"on_each_member's_sign": {"agree": 2, "disagree": 0}, "on_each_pair's_order": {"agree": 1, "disagree": 0}}, "PBE0-D3(BJ) against ωB97M-V": {"on_each_member's_sign": {"agree": 2, "disagree": 0}, "on_each_pair's_order": {"agree": 1, "disagree": 0}, "mean_difference": -0.03, "mean_absolute_difference_as_percent_of_the_mean_size": 1.6, "mean_absolute_difference_in_changes_between_members_as_percent_of_their_mean_size": 3.8}, "r²SCAN-D4 against ωB97M-V": {"on_each_member's_sign": {"agree": 2, "disagree": 0}, "on_each_pair's_order": {"agree": 1, "disagree": 0}, "mean_difference": -0.085, "mean_absolute_difference_as_percent_of_the_mean_size": 4.5, "mean_absolute_difference_in_changes_between_members_as_percent_of_their_mean_size": 5.7}, "B2GP-PLYP-D3(BJ) against ωB97M-V": {"on_each_member's_sign": {"agree": 2, "disagree": 0}, "on_each_pair's_order": {"agree": 1, "disagree": 0}, "mean_difference": 0.2, "mean_absolute_difference_as_percent_of_the_mean_size": 10.5, "mean_absolute_difference_in_changes_between_members_as_percent_of_their_mean_size": 3.8}}}]}